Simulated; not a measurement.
{"formula": "Sr2Ag3RuO6", "space_group": "C2/m", "property": "electric field gradients and quadrupole couplings", "method": {"name": "r²SCAN", "program": "dft", "known_error": "In our tests on 74 crystals, none a known magnet or with a U, 83 quadrupole couplings lay typically 10% from the measured ones, but small ones can be far off, and in four salts with nearly degenerate d orbitals Fe's Mössbauer splittings were mostly 1.6 to 3 times too large."}, "notes": ["The gradients are for atoms at rest. Vzz is the tensor's principal value of largest size. A coupling is the size of eQVzz/h, for the isotope's tabulated quadrupole moment Q (Stone, IAEA, INDC(NDS)-0833, 2021). A site's number counts its element's sites in the structure's order.", "The gradients are those of the magnetic state, whose order, uneven filling of the orbitals or slight distortion can give a site a gradient or an asymmetry that the structure's symmetry forbids. Where it makes a site's atoms differ, the largest is given. An NQR line leaves out the hyperfine field of that order, which would split it.", "The remaining notes are on the crystal's structure and ground state.", "r²SCAN can choose the wrong magnetic order, or give one to a crystal that really has none."], "caution": "The crystal's structure or ground state is in some doubt; see the notes after the results.", "structure": {"cell": {"a": 6.035, "b": 10.613, "c": 6.568, "beta": 108.94}, "sites": [["Ag", "2a", 0, 0, 0], ["Ag", "4g", 0, 0.3655, 0], ["Sr", "4h", 0, 0.1672, 0.5], ["Ru", "2d", 0, 0.5, 0.5], ["O", "4i", 0.1653, 0, 0.3272], ["O", "8j", 0.0733, 0.3646, 0.3275]], "relaxed_in": "r²SCAN", "starting_structure": "a calculated one from the Alexandria database"}, "values": {"sites": {"Ag1": {"Vzz_1e21_V_per_m2": -19.9, "asymmetry": 0.02}, "Ag2": {"Vzz_1e21_V_per_m2": -20.0, "asymmetry": 0.07}, "Sr": {"Vzz_1e21_V_per_m2": 8.27, "asymmetry": 0.07, "isotope": "87Sr", "quadrupole_coupling_size_MHz": 61.0, "highest_NQR_line_MHz": 10.2}, "Ru": {"Vzz_1e21_V_per_m2": 3.68, "asymmetry": 0.0, "isotope": "101Ru", "quadrupole_coupling_size_MHz": 40.9, "highest_NQR_line_MHz": 12.3}, "O1": {"Vzz_1e21_V_per_m2": 8.94, "asymmetry": 0.45, "Vzz_axis": "at 21° to its shortest bond (to Ru)", "isotope": "17O", "quadrupole_coupling_size_MHz": 5.54, "highest_NQR_line_MHz": 1.6}, "O2": {"Vzz_1e21_V_per_m2": 8.41, "asymmetry": 0.53, "Vzz_axis": "at 23° to its shortest bond (to Ru)", "isotope": "17O", "quadrupole_coupling_size_MHz": 5.2, "highest_NQR_line_MHz": 1.49}}}, "ground_state": {"method": "r²SCAN", "program": "dft", "energy_above_hull_meV_per_atom": 38, "magnetic_order": "antiferromagnetic"}, "notes_on_the_results": {"notes": ["By Löwdin's projections, O1's p orbital along the axis of Vzz holds 1.53 electrons, and the two across it 1.73 each on average; O2's p orbital along the axis of Vzz holds 1.54 electrons, and the two across it 1.72 each on average. These counts move charge from anions to cations, so they compare only between sites with like neighbours, and to about 0.03 electron. In our tests an imbalance of under 0.2 electron followed the gradient poorly.", "The remaining notes are on the crystal's structure and ground state.", "Without a U, the gap in r²SCAN of a compound with moments on an open d shell can be several times too narrow.", "The ground state leaves out spin–orbit coupling, which is strong on Ru, and can change or remove the moments, and with them the order and any gap."]}, "run_times": {"this_property": ["r²SCAN single point with electric field gradients (24 atoms, 96 k-points, spin-polarised): 39 s on 16 vCPUs (AMD EPYC).", "r²SCAN single point (24 atoms, 96 k-points, spin-polarised): 45 s on 16 vCPUs (AMD EPYC).", "Together these used 22 vCPU-minutes."]}}